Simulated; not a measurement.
{"formula": "CdC10N2H8Br2", "space_group": "Cmmm", "property": "one free layer's structure and bands, and the energy to peel it off the crystal", "method": {"name": "r²SCAN+rVV10, with HSE06 for the gap that is marked so", "program": "dft", "known_error": "In our tests its exfoliation energies lay within the wide scatter of measurements for three crystals and 35% under the one measurement for a fourth, the gaps of 11 monolayers were on average a fifth narrower than tunnelling spectra give on a substrate (which itself narrows them), and the ionisation energies of three dichalcogenides were within 0.15 eV of the usual values on a substrate, so that with the narrow gaps their affinities came out 0.4 to 0.6 eV too large, while wide-gap BN's ionisation energy was 1.5 eV too small. Those tests were all without HSE06."}, "notes": ["X lies along the layer's a, and Y along its b.", "The layer's values leave out spin–orbit coupling.", "The shortest contact between the crystal's layers is H–H.", "The layer was relaxed with about 14 Å of vacuum between its images, keeping its symmetry, and wasn't tested for distortions or unstable vibrations. Its cell is converged to about 0.3% by its stress, with any steps made between relaxations in fixed cells.", "The space group and the ground state are the bulk crystal's, as are the sizes of the errors in the later notes, though their warnings about the method hold for the layer too.", "The remaining notes are on the crystal's structure and ground state.", "The gap in r²SCAN+rVV10 is typically 20 to 30% too narrow, by our tests."], "caution": "Some of these results are doubtful; see the notes after them.", "structure": {"free_layer": {"layer_group_in_its_standard_setting": "pmmm", "cell": {"a": 3.858, "b": 11.823, "gamma": 90.0}, "columns": ["element", "x", "y", "height_Å"], "atoms": [["N", 0.0, 0.2003, 0.0], ["N", 0.0, 0.7997, 0.0], ["H", 0.0, 0.4159, -2.156], ["H", 0.0, 0.5841, -2.156], ["H", 0.0, 0.2077, -2.052], ["H", 0.0, 0.7923, -2.052], ["H", 0.0, 0.2077, 2.052], ["H", 0.0, 0.7923, 2.052], ["H", 0.0, 0.4159, 2.156], ["H", 0.0, 0.5841, 2.156], ["Cd", 0.0, 0.0, 0.0], ["C", 0.0, 0.3751, -1.189], ["C", 0.0, 0.6249, -1.189], ["C", 0.0, 0.2581, -1.146], ["C", 0.0, 0.7419, -1.146], ["C", 0.0, 0.4374, 0.0], ["C", 0.0, 0.5626, 0.0], ["C", 0.0, 0.2581, 1.146], ["C", 0.0, 0.7419, 1.146], ["C", 0.0, 0.3751, 1.189], ["C", 0.0, 0.6249, 1.189], ["Br", 0.5, 0.0, -1.978], ["Br", 0.5, 0.0, 1.978]], "relaxed_in": "r²SCAN+rVV10"}, "bulk_crystal": {"cell": {"a": 11.742, "b": 12.521, "c": 3.831}, "sites": [["N", "4g", 0.1985, 0, 0], ["H", "8p", 0.084, 0.3275, 0], ["H", "8p", 0.2064, 0.1639, 0], ["Cd", "2a", 0, 0, 0], ["C", "4g", 0.4371, 0, 0], ["C", "8p", 0.1252, 0.4048, 0], ["C", "8p", 0.2429, 0.4085, 0], ["Br", "4j", 0, 0.1617, 0.5]], "relaxed_in": "r²SCAN+rVV10", "starting_structure": "a measured one from the Crystallography Open Database"}}, "values": {"exfoliation_energy_meV_per_Å2": 17.8, "exfoliation_energy_meV_per_atom": 35, "layer_band_gap_eV": 1.59, "layer_gap_is_direct": false, "layer_least_direct_gap_eV": 1.96, "layer_valence_top_at": "Y", "layer_conduction_bottom_at": "S", "layer_band_gap_hse06_eV": 2.35, "layer_ionisation_energy_eV": 5.4, "layer_electron_affinity_eV": 3.81, "layer_magnetic_order": "none", "layer_thickness_between_outermost_nuclei_Å": 4.31, "layer_strain_when_freed_percent": 0.7, "layer_spacing_in_the_crystal_Å": 6.26, "shortest_contact_between_layers_Å": 2.39}, "ground_state": {"method": "r²SCAN+rVV10", "program": "dft", "energy_above_hull_meV_per_atom": 193, "magnetic_order": "none"}, "notes_on_the_results": {"notes": ["Where the edges lie is less sure than the gap, since other valleys may come close.", "In HSE06, by the DFT code, at the same positions and without spin–orbit coupling, the layer's gap is 2.35 eV, indirect by 0.39 eV. The crystal's gap in HSE06 is 3.04 eV."]}, "run_times": {"this_property": ["r²SCAN+rVV10 single point, 4 runs (23 atoms): from 14 s (60 k-points) to 20 s (12 k-points, cell with vacuum) on 4 vCPUs (AMD EPYC), summing to 69 s.", "r²SCAN+rVV10 single point, 7 runs (23 atoms, 60 k-points): 6 to 10 s each on 16 vCPUs (AMD EPYC), summing to 49 s.", "r²SCAN+rVV10 relaxation in a fixed cell, 6 runs (23 atoms): from 11 s (60 k-points, 8 steps) to 15 s (12 k-points, cell with vacuum, 6 steps) on 16 vCPUs (AMD EPYC), summing to 79 s.", "r²SCAN+rVV10 single point with band energies, 2 runs (23 atoms, 12 k-points, cell with vacuum): 11 s (bands at 25 k-points) and 16 s (bands at 32 k-points) on 16 vCPUs (AMD EPYC).", "HSE06 single point with band energies (23 atoms, 10 k-points, bands at 3 k-points, cell with vacuum): 25 s on 32 vCPUs (AMD EPYC).", "HSE06 single point with band energies (23 atoms, 32 k-points, bands at 3 k-points): 15 s on 16 vCPUs (AMD EPYC).", "Together these used 63 vCPU-minutes."]}}